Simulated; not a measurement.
{"formula": "RbHgCdBr5", "space_group": "C2/c", "property": "Bader charges", "method": {"name": "r²SCAN+rVV10, with Bader's analysis of the density", "program": "our DFT code", "known_error": "In our tests on over 100 crystals, our DFT code's and VASP's mean charges of an element differed by 0.01 e in the median, and by about 0.3 e at most, in perchlorates, where our DFT code's match a calculation with all the electrons."}, "notes": ["Sites are numbered by element in the order of the structure's list, and are given only where an element's atoms differ by 0.05 e or more.", "A Bader charge is not an oxidation state: in a salt it's usually smaller, and in an alloy it also counts how the atoms share the space.", "Our own script averages the atoms' charges, and gives any maximum of the density on a bond between two like atoms of a non-metal or metalloid to those atoms.", "The values leave out spin–orbit coupling.", "The remaining notes are on the crystal's structure and ground state.", "The gap of a halide in r²SCAN+rVV10 is typically 25 to 35% too narrow, by our tests."], "structure": {"cell": {"a": 9.235, "b": 12.487, "c": 9.954, "beta": 110.56}, "sites": [["Rb", "4e", 0, 0.3525, 0.25], ["Hg", "4e", 0, 0.6815, 0.25], ["Cd", "4a", 0, 0, 0], ["Br", "4e", 0, 0.0787, 0.25], ["Br", "8f", 0.1213, 0.2022, 0.5966], ["Br", "8f", 0.1911, 0.4326, 0.9641]], "relaxed_in": "r²SCAN+rVV10", "starting_structure": "a calculated one from the Alexandria database"}, "values": {"mean_charges_e": {"Rb": 0.86, "Hg": 0.7, "Cd": 1.1, "Br": -0.53}, "charges_of_unlike_sites_e": {"Br1": -0.58, "Br2": -0.51, "Br3": -0.53}, "mean_basin_volumes_Å3": {"Rb": 29.0, "Hg": 26.5, "Cd": 17.4, "Br": 38.8}}, "ground_state": {"method": "r²SCAN+rVV10", "program": "our DFT code", "energy_above_hull_meV_per_atom": 46, "magnetic_order": "none"}, "run_times": {"this_property": ["Our DFT code, r²SCAN+rVV10 single point with Bader charges (16 atoms, 84 k-points): 27 s on 16 vCPUs (Intel Xeon)."]}}